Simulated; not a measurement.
{"formula": "Sc3MgC", "space_group": "P6_3/mmc", "property": "Bader charges", "method": {"name": "r²SCAN, with Bader's analysis of the density", "program": "our DFT code", "known_error": "In our tests on over 100 crystals, our DFT code's and VASP's mean charges of an element differed by 0.01 e in the median, and by about 0.3 e at most, in perchlorates, where our DFT code's match a calculation with all the electrons."}, "notes": ["A Bader charge is not an oxidation state: in a salt it's usually smaller, and in an alloy it also counts how the atoms share the space.", "Our own script averages the atoms' charges, and gives any maximum of the density on a bond between two like atoms of a non-metal or metalloid to those atoms.", "Electrons between the atoms, as in an electride, count as an atom's unless the density has a maximum there."], "caution": "The crystal's structure or ground state is in some doubt; see the notes after the results.", "structure": {"cell": {"a": 6.536, "c": 5.62}, "sites": [["Sc", "6h", 0.8458, 0.6916, 0.25], ["Mg", "2c", "1/3", "2/3", 0.25], ["C", "2a", 0, 0, 0]], "relaxed_in": "r²SCAN", "starting_structure": "a calculated one from the Alexandria database"}, "values": {"mean_charges_e": {"Sc": 1.24, "Mg": -1.33, "C": -2.38}, "mean_basin_volumes_Å3": {"Sc": 16.0, "Mg": 37.5, "C": 18.5}}, "ground_state": {"method": "r²SCAN", "program": "our DFT code", "energy_above_hull_meV_per_atom": 67, "magnetic_order": "ferromagnetic"}, "notes_on_the_results": {"notes": ["The remaining notes are on the crystal's structure and ground state.", "The crystal lies 67 meV per atom above another structure of this formula, one from OQMD in space group Pm-3m.", "DFT often gives a metal weak moments that the real one lacks, so this one's may not be real."]}, "run_times": {"this_property": ["Our DFT code, r²SCAN single point with Bader charges (10 atoms, 576 k-points, spin-polarised): 33 s on 16 vCPUs (Intel Xeon)."]}}